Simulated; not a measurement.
{"formula": "CsHF2", "space_group": "I4/mcm", "property": "Seebeck coefficient against doping and temperature", "of": {"carriers": "electrons"}, "method": {"name": "Boltzmann equation at a constant relaxation time, on HSE06's bands with spin–orbit coupling, as our own script fitted them to its levels and r²SCAN's", "program": "The DFT code and BoltzTraP2 26.3.1", "known_error": "In our only tests with gaps over 1 eV in r²SCAN, on three oxides and TiCoSb, whose gaps reach 2.2 eV, it fell short of all 14 measured coefficients, typically by a third."}, "notes": ["BoltzTraP2 interpolated the bands from 78 k-points that symmetry leaves distinct, and misses further points near the edges by about 1 meV.", "Each mass is that of one parabolic band with as many electrons and the same conductivity or Seebeck coefficient.", "The values without an axis are for grains of all orientations side by side.", "While one sign of carrier conducts, the coefficient depends on how the relaxation time changes with energy, and not on its length. The second set of values has scattering in proportion to the density of states, which in doped crystals missed measurements by more, nearly always falling short, and sometimes had the wrong sign.", "The highest power factor is sought among the dopings of 10¹⁷ to 10²¹ per cm³ that give the coefficient the carriers' own sign, and leave the Fermi level within 0.5 eV of the gap.", "Doping only moves the Fermi level in the static crystal's bands, which is crude at 10²¹ per cm³. Phonon drag and polarons are left out, and whether the crystal can be so doped or so heated isn't calculated.", "The remaining notes are on the crystal's structure and ground state.", "The gap of a halide in r²SCAN is typically 25 to 35% too narrow, by our tests."], "caution": "Some of these results are doubtful; see the notes after them.", "structure": {"cell": {"a": 6.116, "c": 7.815}, "sites": [["Cs", "4a", 0, 0, 0.25], ["H", "4d", 0, 0.5, 0], ["F", "8h", 0.1316, 0.6316, 0]], "relaxed_in": "r²SCAN", "starting_structure": "a calculated one from the Materials Project"}, "values": {"net_doping_per_cm3": [1e+18, 1e+19, 1e+20, 1e+21], "seebeck_coefficient_microvolt_per_K": {"300 K": [-407, -216, -70, null], "600 K": [-498, -302, -127, null], "900 K": [-551, -354, -169, null]}, "seebeck_coefficient_with_scattering_by_density_of_states_microvolt_per_K": {"300 K": [-358, -173, -46, null], "600 K": [-449, -255, -90, null], "900 K": [-501, -305, -126, null]}, "seebeck_coefficient_by_axis_microvolt_per_K": {"a": {"300 K": [-408, -216, -70, null], "600 K": [-498, -302, -127, null], "900 K": [-551, -354, -170, null]}, "c": {"300 K": [-407, -216, -70, null], "600 K": [-497, -301, -126, null], "900 K": [-550, -353, -169, null]}}, "conductivity_over_relaxation_time_1e18_per_ohm_m_s": {"300 K": [0.055, 0.55, 5.3, null], "600 K": [0.054, 0.54, 5.2, null], "900 K": [0.052, 0.52, 5.1, null]}, "conductivity_over_relaxation_time_by_axis_1e18_per_ohm_m_s": {"a": {"300 K": [0.061, 0.61, 5.9, null], "600 K": [0.06, 0.6, 5.8, null], "900 K": [0.058, 0.58, 5.7, null]}, "c": {"300 K": [0.043, 0.42, 4.1, null], "600 K": [0.041, 0.41, 4.0, null], "900 K": [0.04, 0.4, 3.9, null]}}, "fermi_level_above_the_conduction_band_bottom_eV": {"300 K": [-0.06, 0.01, 0.15, null], "600 K": [-0.17, -0.04, 0.13, null], "900 K": [-0.3, -0.12, 0.1, null]}, "conductivity_mass_in_electron_masses": {"300 K": [0.51, 0.51, 0.53, null], "600 K": [0.53, 0.53, 0.54, null], "900 K": [0.54, 0.54, 0.55, null]}, "seebeck_mass_in_electron_masses": {"300 K": [0.51, 0.51, 0.52, null], "600 K": [0.52, 0.52, 0.52, null], "900 K": [0.52, 0.52, 0.52, null]}, "highest_power_factor_over_relaxation_time_1e10_W_per_m_K2_s": {"300 K": 3.0, "600 K": 8.4, "900 K": 15}, "doping_at_that_power_factor_per_cm3": {"300 K": 3e+19, "600 K": 9e+19, "900 K": 2e+20}, "seebeck_coefficient_at_that_power_factor_microvolt_per_K": {"300 K": -130, "600 K": -132, "900 K": -135}, "gap_of_these_bands_eV": 8.58}, "ground_state": {"method": "r²SCAN", "program": "dft", "energy_above_hull_meV_per_atom": 0, "magnetic_order": "none"}, "notes_on_the_results": {"notes": ["The bands are r²SCAN's, corrected by a fit to HSE06's own levels at 77 k-points. Near the edges the fit misses a point that is left out of it by about 8 meV, on average.", "The bands have a gap of 8.58 eV, against a gap of 7.30 eV in r²SCAN with spin–orbit coupling.", "Within 0.3 eV of their bottom, the conduction bands have minima at Γ (one valley). Near the valence band's top the fit misses one of HSE06's own levels by 36 meV.", "A null Seebeck coefficient at one doping is where the Fermi level would lie over 0.5 eV beyond the gap, which wasn't calculated."]}, "run_times": {"this_property": ["r²SCAN+SOC single point with band energies, 2 runs (8 atoms, 75 k-points): 8 s (bands at 40 k-points) and 8 s (bands at 39 k-points) on 16 vCPUs (AMD EPYC).", "r²SCAN+SOC single point with band energies, 2 runs (8 atoms, 75 k-points): 10 s (bands at 9 k-points) and 13 s (bands at 19 k-points) on 4 vCPUs (AMD EPYC).", "Gaussian-process model of a hybrid's correction to the bands, 4 runs: 1 to 3 s each on 4 vCPUs, summing to 7 s.", "HSE06+SOC single point with band energies, 3 runs (8 atoms, 45 k-points, light settings): from 35 s (bands at 20 k-points) to 46 s (bands at 28 k-points) on 16 vCPUs (AMD EPYC), summing to 1.9 min.", "BoltzTraP2, band interpolation and Boltzmann transport (8 atoms, 11 bands, 78 irreducible k-points): 6 s on 4 vCPUs (AMD EPYC).", "BoltzTraP2, band interpolation and search for valleys (8 atoms, 11 bands, 78 irreducible k-points): 2 s on 4 vCPUs (AMD EPYC).", "Together these used 38 vCPU-minutes."]}}